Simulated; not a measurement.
{"formula": "FrYbMnSe3", "space_group": "Cmcm", "property": "relaxed structure and formation energy", "method": {"name": "r²SCAN+rVV10", "program": "dft", "known_error": "On compounds with a large volume per atom in our tests, it missed measured formation enthalpies by 0.06 eV per atom and volumes by 1.7% on average."}, "notes": ["One compound that might be among its lowest competing phases, FrYb₃Se₅ (structure by analogy, space group Pnma, with 36 atoms in its primitive cell), went uncalculated, so the energy above the hull may be too low.", "DFT took every step of the relaxation. No distortion of lower symmetry was looked for, except any that an order of spins or orbitals brings, so the crystal may be unstable against one.", "The values with spin–orbit coupling rest on a further run, with no atom moved and the spins started along c. All the others leave it out.", "The hull is built from a list of measured and predicted phases of these elements, in the same method. Most of those were relaxed by a learned potential and then loosely by DFT, which in a few left the potential's cell as it was.", "The states at the Fermi level are averaged over about 0.1 eV.", "A label such as Se1 counts that element's sites, in the structure's order.", "Our list of phases has no other structure of this formula, so none was compared.", "Nearly all the compounds of Fr from which the hull is built are copies of like elements' compounds, so a missing competing phase is likelier than usual.", "r²SCAN binds trivalent Yb too weakly, by about 0.6 eV for each Yb atom beyond its usual error, and divalent YbCl₂ by 0.4, in our tests against measurement. It also puts Yb's filled 4f levels too high, which narrows the gap of a compound of divalent Yb or closes it.", "Francium has no stable isotope, so this crystal is radioactive.", "r²SCAN+rVV10 can give a metal moments that are too large, or that the real one lacks, and can choose the wrong order."], "caution": "Some of these results are doubtful; see the notes after them.", "values": {"formation_energy_eV_per_atom": -1.546, "energy_above_hull_meV_per_atom": 0, "band_gap_eV": 0.0, "states_at_fermi_level_per_eV_per_atom": 0.56, "unenhanced_sommerfeld_coefficient_mJ_per_K2_per_mol_of_atoms": 1.32, "density_g_per_cm3": 6.21, "volume_Å3_per_atom": 30.68, "magnetic_order": "ferrimagnetic", "kind_of_order_is_decided_in_this_method": false, "net_moment_μB_per_formula_unit": 4.0, "formation_energy_with_spin_orbit_eV_per_atom": -1.555, "band_gap_with_spin_orbit_eV": 0.0, "states_at_fermi_level_with_spin_orbit_per_eV_per_atom": 0.91, "dimensions_of_bonding": 3, "is_polar": false, "nearest_neighbours_Å": {"Mn–Se": 2.46, "Yb–Se": 2.86, "Fr–Se": 3.69}, "neighbours": {"Fr": "8 Se (2 at 3.69, 4 at 3.80 and 2 at 3.87 Å)", "Yb": "6 Se at 2.86 Å [YbSe₆ octahedron, angles 86 to 94°]", "Mn": "4 Se (2 at 2.46 and 2 at 2.55 Å) [MnSe₄ tetrahedron, angles 106 to 123°]", "Se1": "2 Mn at 2.55 Å (110° apart), 2 Yb at 2.86 Å and 2 Fr at 3.69 Å", "Se2": "1 Mn at 2.46 Å, 2 Yb at 2.86 Å and 3 Fr (2 at 3.80 and 1 at 3.87 Å)"}, "shortest_distances_of_other_pairs_Å": {"Yb–Mn": 3.53}, "lowest_mixture_of_other_formulas": [{"formula": "Fr2Mn3Se4", "space_group": "Ibam", "share_of_atoms": 0.5, "formation_energy_eV_per_atom": -1.201, "structure_is_by_analogy": true}, {"formula": "FrYb3Se4", "space_group": "P6_3/mmc", "share_of_atoms": 0.267, "formation_energy_eV_per_atom": -2.104, "structure_is_by_analogy": true}, {"formula": "Yb3Se4", "space_group": "C2/m", "share_of_atoms": 0.156, "formation_energy_eV_per_atom": -2.077, "structure_is_by_analogy": true}, {"formula": "Fr2Se5", "space_group": "P2_12_12_1", "share_of_atoms": 0.078, "formation_energy_eV_per_atom": -0.707, "structure_is_by_analogy": true}], "energy_above_that_mixture_meV_per_atom": -7}, "structure": {"cell": {"a": 4.176, "b": 16.001, "c": 11.019}, "sites": [["Fr", "4c", 0, 0.262, 0.25], ["Yb", "4a", 0, 0, 0], ["Mn", "4c", 0, 0.5435, 0.25], ["Se", "4c", 0, 0.9522, 0.25], ["Se", "8f", 0, 0.3835, 0.5539]], "relaxed_in": "r²SCAN+rVV10", "before_relaxation": {"source": "a guess, made by putting other elements into another crystal's structure, with its cell estimated from like compounds, by learned potentials and a fit to DFT's volumes", "space_group": "Cmcm", "cell": {"a": 4.215, "b": 16.126, "c": 11.099}, "sites": [["Fr", "4c", 0, 0.2593, 0.25], ["Yb", "4a", 0, 0, 0], ["Mn", "4c", 0, 0.5397, 0.25], ["Se", "4c", 0, 0.9479, 0.25], ["Se", "8f", 0, 0.3837, 0.5563]]}}, "notes_on_the_results": {"notes": ["Through its 6 Se, Yb shares edges with 2 Yb and 4 Mn, and corners with 2 Yb (Yb–Se–Yb 149°). Through its 4 Se, Mn shares edges with 4 Yb, and corners with 2 Mn (Mn–Se–Mn 110°). That count leaves out Fr.", "The formation energy is relative to bcc Fr (a calculated form, as the solid has never been made), fcc Yb, antiferromagnetic δ-Mn (lower in r²SCAN+rVV10 than its usual form) and trigonal Se.", "The relaxed crystal is itself among the listed phases, one built by analogy with a form of CsHoMnSe₃.", "The magnetic order is undecided, since the lowest states are too close to rank with confidence.", "Spin–orbit coupling's change in the states at the Fermi level is so large that it may come from a sharp peak in the density of states, and is then unreliable.", "With an open 4f shell on Yb, the crystal may really have a gap: in our tests r²SCAN left none in NaYbS₂, to which HSE06 gave 2.2 eV."]}, "run_times": {"relaxation_and_ground_state": ["r²SCAN+rVV10 single point (12 atoms, 24 k-points, spin-polarised): 5.9 min on 4 vCPUs (Intel Xeon).", "r²SCAN+rVV10 single point, 12 runs (spin-polarised): from 36 s to 9.3 min (both of those: 12 atoms, 120 k-points, light settings) on 16 vCPUs, summing to 47 min.", "r²SCAN+rVV10 single point, 2 runs (24 atoms, 144 k-points, spin-polarised): 20 to 30 min each on 32 vCPUs (AMD EPYC).", "r²SCAN+rVV10 relaxation, 4 runs (spin-polarised): from 7.7 min (12 atoms, 120 k-points, 6 steps) to 80 min (24 atoms, 144 k-points, 4 steps) on 16 vCPUs (Intel Xeon), summing to 2.9 h.", "r²SCAN+rVV10 relaxation (24 atoms, 60 k-points, spin-polarised, 5 steps): 59 min on 32 vCPUs (Intel Xeon).", "r²SCAN+rVV10 relaxation, with its SCF unconverged (24 atoms, 60 k-points, spin-polarised): 20 min on 16 vCPUs (Intel Xeon).", "r²SCAN+rVV10 single point, with its SCF unconverged, 2 runs (24 atoms, 144 k-points, spin-polarised): 40 to 62 min each on 16 vCPUs (Intel Xeon).", "r²SCAN+rVV10 single point with band energies, 3 runs (12 atoms, 288 k-points, spin-polarised): from 7.2 min (bands at 133 k-points) to 8.8 min (bands at 22 k-points) on 16 vCPUs (Intel Xeon), summing to 24 min.", "r²SCAN+rVV10 single point with density of states (12 atoms, 81 k-points, 648-point k-mesh for the density of states, spin-polarised): 1.7 min on 16 vCPUs (Intel Xeon).", "r²SCAN+rVV10+SOC single point with density of states (12 atoms, 81 k-points, 648-point k-mesh for the density of states): 39 min on 16 vCPUs (Intel Xeon).", "Together these used 167 vCPU-hours."]}}